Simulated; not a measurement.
{"material": "amorphous Ge₁₃Te₈₇", "nominal_atomic_percent": {"Ge": 13.0, "Te": 87.0}, "how_its_cells_were_made": "A learned potential (a NEP) cooled 6 melts of about 100 atoms (starting temperature 1200 K) at 0.7 K/ps, under 0.3 GPa, and another, PET-MAD, annealed them. VASP, in r²SCAN+rVV10 without spin, then relaxed each glass's atoms and volume at 0 K. The melts were cooled under a load, which was chosen to bring six trial glasses near their measured densities. So fast a quench leaves more disorder than a real glass has, and the composition may really crystallise or unmix.", "cell": "Number 4 of 6. One cell's values scatter about the glass's.", "atoms_in_the_cell": {"Ge": 13, "Te": 87}, "structure": {"method": "A learned potential's quench, last relaxed in r²SCAN+rVV10 by our DFT code.", "cubic_cell_side_angstrom": 15.353, "positions_angstrom": {"Ge": [[11.21, 7.48, 4.66], [3.08, 12.95, 3.33], [5.44, 13.09, 6.09], [0.32, 7.26, 1.41], [11.63, 13.38, 2.43], [14.79, 13.93, 6.79], [4.98, 2.53, 10.46], [11.55, 0.03, 14.81], [15.28, 12.52, 9.95], [8.69, 6.53, 6.16], [6.41, 4.23, 13.2], [8.31, 12.32, 0.58], [11.62, 12.22, 10.95]], "Te": [[6.04, 3.23, 4.88], [0.29, 1.77, 10.19], [0.74, 12.18, 12.39], [1.88, 1.1, 12.41], [15.06, 7.7, 14.21], [6.36, 13.34, 14.35], [10.61, 6.67, 12.85], [9.58, 14.68, 1.31], [12.23, 1.97, 1.39], [7.78, 12.85, 4.92], [9.38, 9.02, 5.71], [6.14, 7.84, 13.4], [13.0, 1.97, 7.46], [6.41, 12.63, 2.49], [9.19, 8.95, 10.89], [7.88, 3.1, 1.35], [5.76, 0.41, 11.68], [11.81, 7.85, 15.09], [2.57, 5.98, 1.37], [8.11, 8.41, 1.91], [13.19, 14.1, 10.0], [0.47, 13.6, 4.23], [10.43, 3.9, 0.54], [3.65, 2.33, 1.78], [0.26, 0.92, 3.37], [12.04, 10.6, 14.57], [9.62, 5.48, 3.89], [15.21, 0.55, 14.34], [2.23, 4.75, 7.91], [4.4, 10.97, 11.65], [3.31, 3.98, 4.63], [6.77, 5.77, 15.27], [10.43, 2.12, 8.6], [2.47, 7.4, 13.63], [12.8, 2.01, 12.03], [7.23, 3.38, 9.3], [12.99, 6.39, 6.48], [4.94, 7.01, 4.25], [1.96, 7.8, 10.79], [5.97, 13.82, 8.57], [0.93, 9.36, 2.86], [1.71, 14.32, 0.37], [3.73, 11.23, 5.37], [10.09, 13.11, 12.89], [5.25, 8.76, 8.29], [6.14, 6.01, 6.59], [0.03, 6.77, 5.1], [12.07, 14.59, 4.73], [6.12, 0.84, 3.27], [6.93, 1.76, 14.05], [0.76, 4.52, 10.39], [4.1, 15.03, 4.85], [11.98, 3.63, 5.46], [10.06, 2.0, 12.94], [3.74, 9.6, 14.97], [12.56, 8.75, 2.85], [12.8, 6.02, 11.26], [1.39, 3.59, 0.58], [14.21, 11.28, 6.34], [13.79, 5.88, 2.49], [10.41, 1.39, 4.26], [7.71, 5.37, 11.21], [10.64, 10.98, 2.66], [14.62, 10.21, 8.84], [0.96, 2.47, 5.47], [4.57, 6.88, 10.33], [13.52, 13.68, 0.69], [7.98, 10.62, 8.96], [10.11, 5.75, 8.28], [7.12, 11.91, 12.02], [5.94, 9.46, 3.45], [3.95, 0.47, 15.09], [3.07, 13.63, 11.99], [7.85, 9.65, 14.85], [1.46, 7.4, 7.47], [9.13, 0.5, 6.73], [11.15, 8.15, 9.13], [13.84, 4.27, 13.19], [1.59, 13.78, 8.44], [3.75, 11.02, 8.94], [13.07, 10.26, 11.94], [3.96, 4.2, 12.22], [10.29, 12.25, 8.72], [6.03, 1.04, 7.43], [9.79, 15.31, 11.06], [3.46, 1.7, 8.52], [1.47, 10.84, 0.59]]}}, "density": {"method": "The volume that VASP's r²SCAN+rVV10 gave after the learned potential's quench.", "known_error": "It was about 4% under the measured density in 32 chalcogenide glasses and films.", "g_per_cm3": 5.53}, "thermal_conductivity": {"method": "Calculated by the harmonic theory of Allen and Feldman, in r²SCAN+rVV10 without spin, by our plane-wave PAW DFT code. That relaxed the cell's atoms again at its volume, to 0.003 eV/Å, and found its force constants by perturbation theory, at 300 eV and Γ. They were interpolated to 4×4×4 wavevectors. The long-ranged forces of the Born charges are left out in this cell, where the filled and empty levels at that k-point, which may be a defect's, lie within 0.5 eV, and the levels there are smeared by 0.05 eV. A mode's diffusivity sums its couplings to the others by the heat flux, and we gave that sum's delta function a Gaussian's standard deviation of 0.25 meV, which is four spacings of the lower half of the modes. The modes have Bose–Einstein statistics, and the structure is frozen at every temperature. Anharmonicity, the long free paths of sound waves, any electrons' heat and a film's interfaces are left out.", "known_error": "It usually reads low, and it failed its check on changes. For about 35 chalcogenide glasses and films at room temperature, it gave a median of about 0.75 of the measured value, and 0.6 to 1.15 for eight in ten. Most bulk selenides read about 0.7, as did Ge₂Sb₂Te₅, the best-measured film, while one laboratory's films and two Te-rich glasses mostly read high. It followed the changes among bulk Ge–Ga–Se glasses, but among like tellurides it did worse than assuming none. Other temperatures are unchecked, and many such glasses soften or crystallise below 600 K.", "at_300_k_w_per_m_k": 0.12, "along_x_y_and_z_at_300_k_w_per_m_k": [0.111, 0.134, 0.117], "by_temperature_w_per_m_k": {"100 K": 0.115, "150 K": 0.118, "200 K": 0.119, "250 K": 0.12, "300 K": 0.12, "400 K": 0.121, "500 K": 0.121, "600 K": 0.121}}, "run_times": ["r²SCAN+rVV10 relaxation, perturbation theory and Allen–Feldman sums in our DFT code (100 atoms): 3,510 s on 16 vCPUs (AMD EPYC)."]}